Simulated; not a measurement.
{"formula": "WMoCo6", "space_group": "Pmm2", "property": "orbital make-up of the electronic states", "method": {"name": "r²SCAN, with Löwdin's projections of the states", "program": "our DFT code", "known_error": "In our tests on 61 crystals, our DFT code and VASP agreed within 0.05 eV on a centre and 1 point on a share nine times in ten, but another choice of orbitals often changes a share by 10 to 60% of itself, and typically moves a centre by 0.1 eV, or by 0.3 for an early metal's d and 0.7 for a metal's p."}, "notes": ["Our DFT code projects the states on free atoms' orbitals, made orthogonal by Löwdin's method, and our own script averages over energy, so counts and shares are approximate.", "A shell's centre is the mean energy of the middle 80% of its filled states, over all its element's atoms, and its marks are the means around their 10% and 90% points. Its count includes its share of the bonds, so a formally empty shell has one too.", "Energies are from the Fermi level, and states are counted down to −12 eV, or −17 for W 5d and Mo 4d. A shell may have gaps between its marks, so its centre is a mean and needn't be a level. Weight in a distant band can pull a mark far out, and the centre too.", "Densities of states are of both spins, and are converged to about 5%, except beside narrow peaks and in dips. Those at the Fermi level are averaged over about 0.1 eV, so beside a steep edge they take in its tail.", "The rest of the states lies in shells that aren't named, such as most elements' outer s, or in no orbital, as between the atoms. Most metals' empty p shells aren't projected on, so their neighbours' counts and shares take in part of that weight.", "These states are calculated without spin–orbit coupling, which would split W 5d.", "The remaining notes are on the crystal's structure and ground state.", "r²SCAN puts the magnetic metals Cr, Fe and Co too low in energy beside many of their compounds, so one that has been made can seem unstable, most of all where that element is among its competing phases.", "r²SCAN can give a metal moments that are too large, or that the real one lacks, and can choose the wrong order."], "values": {"filled_shells": {"W 5d": {"electrons_per_atom": 5.1, "centre_eV": -3.29, "lower_mark_eV": -5.3, "upper_mark_eV": -0.9}, "Mo 4d": {"electrons_per_atom": 5.4, "centre_eV": -3.15, "lower_mark_eV": -5.3, "upper_mark_eV": -0.9}, "Co 3d": {"electrons_per_atom": 7.8, "centre_eV": -2.35, "lower_mark_eV": -4.5, "upper_mark_eV": -0.7}}, "states_at_the_fermi_level_per_eV_per_atom": 0.79, "mean_states_per_eV_per_atom_in_ranges_from_the_fermi_level": {"−1.5 to 0 eV": 1.47, "−0.3 to 0 eV": 0.9, "0 to 0.3 eV": 0.66, "0 to 1.5 eV": 0.78}, "shares_at_the_fermi_level_percent": {"Co 3d": 75, "Mo 4d": 8, "W 5d": 7, "the rest": 11}, "states_at_the_fermi_level_per_eV_per_atom_of_its_element": {"W 5d": 0.42, "Mo 4d": 0.51, "Co 3d": 0.79}}, "structure": {"cell": {"a": 4.131, "b": 5.12, "c": 4.397}, "sites": [["W", "1a", 0, 0, 0], ["Mo", "1d", 0.5, 0.5, 0.3191], ["Co", "1b", 0, 0.5, 0.9775], ["Co", "1c", 0.5, 0, 0.343], ["Co", "2g", 0, 0.2533, 0.4959], ["Co", "2h", 0.5, 0.247, 0.8235]], "relaxed_in": "r²SCAN", "starting_structure": "a calculated one from the Open Quantum Materials Database"}, "ground_state": {"method": "r²SCAN", "program": "our DFT code", "energy_above_hull_meV_per_atom": 113, "magnetic_order": "antiferromagnetic"}, "notes_on_the_results": {"notes": ["Within 1.5 eV of the Fermi level the density of states, per eV and atom and averaged over about 0.1 eV, is highest (1.98) at −0.90 eV. Within 1.5 eV of the Fermi level it is lowest (0.53) at +0.70 eV."]}, "run_times": {"this_property": ["Our DFT code, r²SCAN single point with density of states (16 atoms, 252 k-points, 1,664-point k-mesh for the density of states, spin-polarised): 4.5 min on 16 vCPUs (AMD EPYC)."]}}